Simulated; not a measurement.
{"formula": "Gd2V2O7", "space_group": "Fd-3m", "property": "Bader charges", "method": {"name": "r²SCAN+U (U = 1 eV on V), with Bader's analysis of the density", "program": "our DFT code", "known_error": "In our tests on over 100 crystals, our DFT code's and VASP's mean charges of an element differed by 0.01 e in the median, and by about 0.3 e at most, in perchlorates, where our DFT code's match a calculation with all the electrons."}, "notes": ["Sites are numbered by element in the order of the structure's list, and are given only where an element's atoms differ by 0.05 e or more.", "A Bader charge is not an oxidation state: in a salt it's usually smaller, and in an alloy it also counts how the atoms share the space.", "Our own script averages the atoms' charges, and gives any maximum of the density on a bond between two like atoms of a non-metal or metalloid to those atoms.", "The remaining notes are on the crystal's structure and ground state.", "In our tests on oxides, the gap in r²SCAN with a U missed measured ones by 0.5 eV on average, and was about as often too wide as too narrow.", "r²SCAN+U can choose the wrong magnetic order, or give one to a crystal that really has none."], "caution": "The crystal's structure or ground state is in some doubt; see the notes after the results.", "values": {"mean_charges_e": {"Gd": 2.17, "V": 2.25, "O": -1.26}, "charges_of_unlike_sites_e": {"O1": -1.37, "O2": -1.25}, "mean_basin_volumes_Å3": {"Gd": 13.8, "V": 7.0, "O": 12.4}}, "structure": {"origin_choice": 2, "cell": {"a": 10.087}, "sites": [["Gd", "16c", 0, 0, 0], ["V", "16d", 0.5, 0.5, 0.5], ["O", "8a", 0.125, 0.125, 0.125], ["O", "48f", 0.4221, 0.125, 0.125]], "relaxed_in": "r²SCAN+U (U = 1 eV on V)", "starting_structure": "a calculated one from the Alexandria database"}, "ground_state": {"method": "r²SCAN+U", "program": "our DFT code", "energy_above_hull_meV_per_atom": 61, "magnetic_order": "ferrimagnetic", "kind_of_order_is_decided_in_this_method": false}, "notes_on_the_results": {"notes": ["The remaining notes are on the crystal's structure and ground state.", "Learned potentials relaxed some other structures of this formula and put them higher, and DFT didn't calculate them, so one may still be lower.", "The magnetic order is undecided, since the lowest states are too close to rank with confidence."]}, "run_times": {"this_property": ["Our DFT code, r²SCAN+U single point with Bader charges (22 atoms, 6×6×6 k-mesh, spin-polarised): 72 s on 16 vCPUs (AMD EPYC)."]}}